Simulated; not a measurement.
{"material": "amorphous SiO₂/largely crystalline HfO₂ with an oxide layer of 75% Al and 25% Gd", "family": "dipole layers between amorphous silica and largely crystalline hafnia", "design": {"dopant": "Al", "codopant": "Gd", "share": 25}, "added_cations_1e14_per_cm2": {"Al": 5.44, "Gd": 1.81}, "method": "Learned potentials made this structure. NEP89 quenched the two films, and PET-MAD relaxed them, and then, with every mass set to 25 u, melted the middle of the stack at 5000 K, held it at 3200 K for 4.5 ps, cooled it to 1400 K in 9 ps and then to 100 K, and relaxed it. r²SCAN in VASP at 420 eV (PAW, Γ point, dipole correction) then relaxed it for up to 12 steps, towards 0.12 eV/Å. Atoms tagged 0 stayed where the potentials put them, and those tagged 2 moved as one body. A threshold shift is the vacuum step of a blank, which is the same stack with a layer of HfO₂, less this stack's. The learned potential is poor for open 4f shells, so it melted Y in place of Gd, and only the DFT relaxation tells the two apart. There Gd is trivalent, with its 4f electrons held in the core, so their levels are left out of the gap. Our DFT code has no PAW file of Eu, Gd or Yb with 4f in the core, so VASP calculated these cells. The undoped ones are our DFT code's.", "check_against_measurements": "This method missed its check: for six elements, differences between mean shifts were 0.32 V off, where 0.25 was allowed and predicting no change gives 0.44. That supports a large change's direction, and not its size. The other quantities are unchecked. Measured with Al alone, in other stacks: +40 mV for each 10¹⁴/cm² (Suarez-Segovia et al., IEEE Electron Device Letters), and +0.12 V for 0.56 nm of its oxide (Zheng et al., IEEE Transactions on Electron Devices, 2022). Measured with Gd alone, in other stacks: about −0.35 V from a cap of unknown dose, though +0.11 V without the gate's silicon overlayer (Caraveo-Frescas et al., Applied Physics Letters, 2012).", "limits": "There is no silicon channel, gate metal or fixed charge, and the layer was put at the interface by hand. The potentials have no explicit long-range electrostatics. PET-MAD's energies favour large dipoles more than r²SCAN's do, so it probably exaggerates differences between layers. The slab's free faces can set its gap. The melt's height is fixed by an assumed volume for each oxide, which the added thickness mostly repeats.", "note": "This is one small glass. Its step scatters from glass to glass by 0.6 to 1.2 V, depending on the layer, so only the mean of many is a prediction. A state's shares are of its weight inside VASP's PAW spheres, and another division would give other shares.", "zero_of_the_shifts": "The blank only adds HfO₂ to HfO₂, which should shift nothing, yet its vacuum step lies 0.26 ± 0.05 V from that of the stack with no layer, for an unknown cause. So the zero of these shifts is unsure by about that much, and those from the blank were mostly more negative than the measured ones. This layer's mean shift is negative from the blank and positive from the stack with no layer, so the calculation doesn't show which way it moves a threshold.", "threshold_shift_of_all_cells_V": {"mean": -0.094, "standard_error": 0.076, "cells": 127, "mean_from_the_stack_with_no_layer": 0.171}, "r2SCAN": {"vacuum_step_hafnia_less_silica_eV": -2.569, "slab_gap_eV": 3.519, "highest_filled_state_shares": {"O": 0.99, "Si": 0.0, "Hf": 0.0, "Gd": 0.0, "Al": 0.01}, "lowest_empty_state_shares": {"O": 0.15, "Si": 0.0, "Hf": 0.85, "Gd": 0.0, "Al": 0.0}, "threshold_shift_V": 1.593, "largest_force_left_eV_per_angstrom": 0.32, "dopants": {"Al": {"effective_coordination_number": 3.89, "oxygen_bond_angstrom": 1.76, "share_of_its_oxygens_on_Si": 0.52, "share_of_its_oxygens_on_Hf": 0.48}, "Gd": {"effective_coordination_number": 5.08, "oxygen_bond_angstrom": 2.257, "share_of_its_oxygens_on_Si": 0.6, "share_of_its_oxygens_on_Hf": 0.5}}, "Si_O_Si_bridges": 41, "oxygens_on_one_Si": 14, "O_O_bonds": 0}, "structure_from_the_learned_potentials": {"cell_angstrom": [10.5, 10.5, 29.0], "elements": "O O O O O O Si O Si Si Si O O O O O Si Si Si O O O O O O Si Si Si O O O Si O O O O Si O O O O Si O O O O Si Si O O Si Si O O Si O O O O O Si Si Si Si O O O Si O O O Si O O Hf O O Hf O Hf O O O Hf O Hf O O O O Hf O Hf Hf Hf Hf O O O O O O Hf O O O Hf O Hf O O O O Hf O O Hf Hf O O O Hf O O Hf O Hf O O O Hf Hf O O O Hf Hf O O O O Hf O O O O O O O Gd Al O O Al Gd Al O O O Al Al O Al O", "tags": "10111001101101000101001001100010000101111001000010001111001111100101010121112212222122111221211121121122211112112222121221122112211122122111222111111111111111111111", "positions_angstrom": [[8.023, 2.829, 9.771], [5.072, 6.774, 6.605], [4.52, 6.917, 10.015], [7.929, 4.504, 11.785], [8.058, 7.163, 13.219], [7.881, 7.636, 6.268], [1.552, 8.604, 6.611], [6.642, 7.66, 11.095], [3.191, 5.93, 9.839], [4.148, 9.952, 6.443], [8.004, 0.465, 11.85], [4.13, 7.952, 15.889], [2.979, 3.093, 6.513], [4.109, 0.406, 13.004], [3.766, 5.393, 8.335], [9.77, 1.144, 8.7], [4.413, 2.364, 6.744], [6.951, 8.13, 12.586], [8.202, 1.289, 9.104], [3.158, 5.048, 11.218], [1.189, 4.68, 8.094], [5.832, 3.13, 6.436], [3.363, 2.708, 12.149], [2.469, 7.542, 7.475], [9.342, 5.638, 5.547], [0.526, 4.916, 14.338], [3.215, 1.109, 11.906], [9.357, 4.074, 5.994], [6.7, 7.83, 8.46], [0.802, 9.751, 7.474], [1.57, 6.381, 9.768], [0.252, 5.694, 8.955], [4.373, 0.968, 5.896], [9.897, 6.681, 7.955], [2.63, 5.498, 6.012], [6.932, 5.447, 9.597], [3.447, 0.871, 8.897], [7.275, 1.541, 12.82], [0.323, 9.0, 12.61], [3.788, 4.683, 13.868], [10.47, 1.309, 16.24], [7.42, 2.819, 6.716], [1.883, 1.278, 8.714], [1.377, 4.131, 13.194], [0.444, 3.66, 5.906], [4.423, 2.023, 8.332], [1.805, 4.212, 6.638], [0.62, 0.262, 8.714], [7.658, 9.563, 12.545], [3.784, 10.035, 8.036], [9.432, 7.019, 6.415], [6.34, 7.835, 6.882], [1.65, 0.757, 12.057], [9.641, 4.994, 9.877], [6.168, 6.9, 9.754], [0.214, 4.15, 15.782], [8.34, 2.939, 5.308], [7.462, 1.465, 7.649], [5.127, 10.227, 15.364], [3.762, 0.666, 10.45], [2.907, 4.181, 12.579], [8.116, 4.411, 10.214], [5.355, 8.686, 15.098], [3.541, 6.37, 7.06], [8.438, 3.956, 7.392], [7.582, 0.34, 10.25], [2.795, 9.296, 5.738], [7.218, 1.746, 14.442], [5.598, 9.187, 6.318], [1.036, 8.975, 15.798], [0.24, 7.899, 5.871], [0.427, 10.277, 11.67], [7.9, 3.07, 21.674], [4.724, 4.697, 16.283], [2.586, 6.593, 19.485], [6.739, 5.057, 19.252], [7.899, 10.071, 21.675], [4.061, 1.316, 22.171], [1.086, 3.033, 18.135], [1.396, 6.565, 23.266], [7.943, 1.318, 23.631], [10.428, 6.567, 21.872], [10.427, 3.067, 21.874], [7.762, 3.096, 19.45], [2.69, 4.816, 23.642], [1.396, 3.065, 23.267], [9.467, 6.628, 18.065], [1.293, 6.313, 14.672], [9.057, 1.358, 19.921], [7.943, 4.818, 23.629], [6.65, 3.065, 23.261], [9.095, 10.054, 17.974], [9.313, 4.816, 22.159], [2.449, 3.021, 19.627], [5.042, 4.546, 18.233], [7.757, 10.023, 19.568], [0.25, 1.316, 23.687], [1.323, 1.242, 19.898], [1.249, 10.336, 17.839], [5.504, 1.315, 23.692], [6.616, 5.045, 14.246], [7.637, 0.455, 15.31], [1.396, 10.065, 23.267], [0.249, 4.817, 23.688], [2.65, 6.569, 21.685], [6.343, 2.915, 17.998], [0.108, 4.853, 18.21], [9.162, 4.738, 19.926], [5.165, 1.278, 18.494], [10.426, 10.065, 21.876], [3.839, 1.258, 20.071], [6.578, 1.296, 19.916], [5.174, 10.066, 21.879], [6.65, 6.564, 23.26], [2.691, 1.319, 23.644], [5.503, 8.314, 23.692], [5.097, 8.424, 17.906], [9.313, 1.316, 22.159], [3.819, 8.325, 20.005], [2.648, 3.07, 21.684], [7.901, 6.57, 21.674], [8.074, 6.624, 19.556], [1.589, 6.161, 17.587], [2.691, 8.318, 23.641], [4.063, 8.315, 22.17], [9.018, 8.398, 20.091], [0.009, 8.499, 17.48], [5.503, 4.815, 23.692], [7.942, 8.317, 23.629], [9.11, 3.09, 17.787], [2.478, 9.985, 19.555], [10.449, 1.349, 18.388], [0.249, 8.314, 23.689], [5.174, 3.066, 21.879], [3.947, 10.074, 18.106], [6.65, 10.064, 23.261], [9.314, 8.316, 22.159], [2.735, 1.13, 15.449], [6.663, 8.085, 19.171], [4.205, 6.555, 18.119], [5.175, 6.565, 21.878], [4.061, 4.815, 22.171], [2.648, 10.072, 21.685], [3.863, 4.75, 19.975], [9.068, 8.496, 16.026], [1.347, 4.914, 19.792], [5.599, 2.308, 14.707], [9.594, 0.715, 11.845], [3.835, 2.877, 18.158], [3.076, 6.124, 15.878], [1.418, 0.226, 16.017], [6.489, 8.343, 16.273], [8.265, 2.89, 14.889], [4.23, 0.974, 14.616], [10.097, 7.812, 14.154], [5.289, 4.137, 14.689], [6.534, 10.27, 17.873], [0.594, 9.889, 10.085], [9.623, 5.456, 13.834], [7.775, 9.669, 16.465], [9.568, 2.799, 15.987], [1.346, 8.239, 19.245], [7.961, 5.349, 13.267], [5.664, 8.185, 13.605]]}, "structure_after_r2SCAN": {"cell_angstrom": [10.5, 10.5, 29.0], "elements": "O O O O O O Si O Si Si Si O O O O O Si Si Si O O O O O O Si Si Si O O O Si O O O O Si O O O O Si O O O O Si Si O O Si Si O O Si O O O O O Si Si Si Si O O O Si O O O Si O O Hf O O Hf O Hf O O O Hf O Hf O O O O Hf O Hf Hf Hf Hf O O O O O O Hf O O O Hf O Hf O O O O Hf O O Hf Hf O O O Hf O O Hf O Hf O O O Hf Hf O O O Hf Hf O O O O Hf O O O O O O O Gd Al O O Al Gd Al O O O Al Al O Al O", "tags": "10111001101101000101001001100010000101111001000010001111001111100101010121112212222122111221211121121122211112112222121221122112211122122111222111111111111111111111", "positions_angstrom": [[8.014, 2.803, 9.765], [5.072, 6.774, 6.605], [4.567, 6.907, 10.019], [7.969, 4.472, 11.744], [8.352, 7.002, 13.143], [7.881, 7.636, 6.268], [1.552, 8.604, 6.611], [6.804, 7.518, 11.055], [3.229, 5.922, 9.836], [4.148, 9.952, 6.443], [8.208, 0.315, 11.831], [4.512, 7.846, 15.918], [2.979, 3.093, 6.513], [4.432, 0.318, 12.912], [3.766, 5.393, 8.335], [9.77, 1.144, 8.7], [4.413, 2.364, 6.744], [7.203, 7.946, 12.524], [8.202, 1.289, 9.104], [3.28, 4.988, 11.18], [1.189, 4.68, 8.094], [5.832, 3.13, 6.436], [3.62, 2.586, 11.985], [2.469, 7.542, 7.475], [9.342, 5.638, 5.547], [0.844, 4.709, 14.289], [3.43, 0.983, 11.882], [9.357, 4.074, 5.994], [6.7, 7.83, 8.46], [0.802, 9.751, 7.474], [1.594, 6.341, 9.8], [0.252, 5.694, 8.955], [4.373, 0.968, 5.896], [9.897, 6.681, 7.955], [2.63, 5.498, 6.012], [6.925, 5.381, 9.53], [3.447, 0.871, 8.897], [7.518, 1.384, 12.826], [0.572, 8.876, 12.548], [4.185, 4.487, 13.726], [10.978, 1.067, 16.132], [7.42, 2.819, 6.716], [1.883, 1.278, 8.714], [1.71, 3.921, 13.176], [0.444, 3.66, 5.906], [4.423, 2.023, 8.332], [1.805, 4.212, 6.638], [0.62, 0.262, 8.714], [7.873, 9.397, 12.5], [3.784, 10.035, 8.036], [9.432, 7.019, 6.415], [6.34, 7.835, 6.882], [1.872, 0.631, 12.148], [9.642, 4.974, 9.859], [6.204, 6.85, 9.719], [0.605, 3.939, 15.74], [8.34, 2.939, 5.308], [7.462, 1.465, 7.649], [5.638, 10.058, 15.2], [3.826, 0.515, 10.4], [3.197, 4.035, 12.485], [8.12, 4.387, 10.166], [5.731, 8.489, 15.047], [3.541, 6.37, 7.06], [8.438, 3.956, 7.392], [7.706, 0.282, 10.265], [2.795, 9.296, 5.738], [7.616, 1.55, 14.438], [5.598, 9.187, 6.318], [1.454, 8.739, 15.677], [0.24, 7.899, 5.871], [0.638, 10.197, 11.671], [8.563, 2.796, 21.498], [5.099, 4.423, 16.178], [3.21, 6.299, 19.329], [7.374, 4.805, 19.047], [8.563, 9.797, 21.498], [4.724, 1.043, 21.995], [1.672, 2.77, 18.019], [2.059, 6.292, 23.09], [8.607, 1.045, 23.455], [11.091, 6.294, 21.696], [11.09, 2.793, 21.698], [8.356, 2.843, 19.305], [3.354, 4.542, 23.466], [2.06, 2.792, 23.09], [10.119, 6.358, 17.94], [1.615, 6.103, 14.622], [9.694, 1.098, 19.815], [8.606, 4.544, 23.453], [7.314, 2.791, 23.085], [9.691, 9.848, 17.88], [9.977, 4.543, 21.982], [3.065, 2.754, 19.472], [5.629, 4.277, 18.066], [8.381, 9.761, 19.427], [0.913, 1.042, 23.511], [1.962, 0.973, 19.752], [1.802, 10.068, 17.717], [6.167, 1.041, 23.516], [7.013, 4.85, 14.324], [8.126, 0.247, 15.252], [2.06, 9.791, 23.091], [0.912, 4.543, 23.512], [3.313, 6.296, 21.509], [6.93, 2.658, 17.863], [0.725, 4.576, 18.086], [9.787, 4.475, 19.782], [5.773, 1.022, 18.36], [11.089, 9.792, 21.699], [4.478, 0.998, 19.932], [7.216, 1.041, 19.756], [5.838, 9.792, 21.703], [7.313, 6.291, 23.084], [3.354, 1.045, 23.467], [6.166, 8.041, 23.516], [5.646, 8.149, 17.87], [9.977, 1.042, 21.983], [4.466, 8.065, 19.84], [3.312, 2.797, 21.507], [8.564, 6.296, 21.498], [8.702, 6.351, 19.394], [2.238, 5.814, 17.483], [3.354, 8.044, 23.464], [4.726, 8.042, 21.993], [9.672, 8.131, 19.916], [0.511, 8.272, 17.39], [6.166, 4.542, 23.516], [8.606, 8.044, 23.452], [9.668, 2.78, 17.702], [3.081, 9.725, 19.391], [11.047, 1.1, 18.278], [0.912, 8.041, 23.512], [5.838, 2.792, 21.703], [4.544, 9.837, 17.991], [7.314, 9.791, 23.085], [9.977, 8.042, 21.982], [3.203, 0.902, 15.397], [7.314, 7.818, 19.027], [4.842, 6.284, 18.019], [5.838, 6.291, 21.701], [4.724, 4.542, 21.994], [3.312, 9.798, 21.508], [4.501, 4.466, 19.82], [9.496, 8.22, 16.024], [1.977, 4.638, 19.672], [6.004, 2.112, 14.725], [9.791, 0.598, 11.885], [4.44, 2.597, 18.024], [3.549, 5.929, 15.68], [1.89, -0.032, 15.896], [6.922, 8.108, 16.137], [8.692, 2.676, 14.855], [4.668, 0.792, 14.534], [10.431, 7.595, 14.06], [5.661, 3.912, 14.591], [7.115, 9.986, 17.772], [0.707, 9.88, 10.075], [9.939, 5.218, 13.75], [8.22, 9.414, 16.355], [10.027, 2.526, 15.908], [2.004, 7.96, 19.071], [8.257, 5.204, 13.241], [5.927, 7.923, 13.56]]}, "run_times": ["melt and quench of 2 cells with the learned potential PET-MAD, 64 runs (164 atoms): 2,095 to 5,584 s each on 4 vCPUs (AMD EPYC, Intel Xeon).", "r²SCAN relaxation in VASP, 128 runs (164 atoms): 663 to 18,390 s each on 16 vCPUs (AMD EPYC, Intel Xeon).", "HSE06 single point in VASP, 4 runs (164 atoms): 1,049 to 1,639 s each on 16 vCPUs (AMD EPYC, Intel Xeon)."]}